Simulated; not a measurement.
{"formula": "SrCuSeF", "space_group": "P4/nmm", "property": "effective masses", "method": {"name": "r²SCAN without spin–orbit coupling or phonons, as the bare bands' conductivity masses, averaged over each edge's carriers at 300 K", "program": "The DFT code and BoltzTraP2 26.3.1", "known_error": "In our tests against HSE06 with spin–orbit coupling, r²SCAN's mean masses were 8% off for the electrons of 12 semiconductors and 13% off for the holes of nine, which were mostly too light."}, "notes": ["A carrier's mass is the harmonic mean over directions.", "The distance to the next band is the least at one k-point, among the states within 0.1 eV of the edge.", "Spin–orbit coupling splits a degenerate valence top, and can make the holes' density-of-states mass lighter.", "Values are capped at 50 mₑ. A heavier mass is only rough, and the interpolation's noise can make it far too light.", "The remaining notes are on the crystal's structure and ground state.", "r²SCAN puts Cu's and Ag's filled d levels too high, so such a compound's gap is typically 0.6 to 1.1 eV too narrow, and can close."], "structure": {"origin_choice": 2, "cell": {"a": 4.051, "c": 8.842}, "sites": [["Sr", "2c", 0.25, 0.25, 0.3392], ["Cu", "2a", 0.75, 0.25, 0], ["Se", "2c", 0.25, 0.25, 0.8317], ["F", "2b", 0.75, 0.25, 0.5]], "relaxed_in": "r²SCAN", "starting_structure": "a calculated one from the Materials Project"}, "values": {"electron_mass_mₑ": 0.3, "electron_masses_by_direction_mₑ": {"in the ab plane": 0.27, "along c": 0.4}, "electron_density_of_states_mass_mₑ": 0.3, "effective_density_of_conduction_states_at_300_K_per_cm3": 4e+18, "conduction_bottom_at": "Γ", "distance_to_the_next_conduction_band_eV": 0.62, "hole_mass_mₑ": 1.0, "hole_masses_by_direction_mₑ": {"in the ab plane": 0.7, "along c": "over 50"}, "hole_density_of_states_mass_mₑ": 4.0, "effective_density_of_valence_states_at_300_K_per_cm3": 2e+20, "valence_top_at": "Γ", "distance_to_the_next_valence_band_eV": 0.0}, "ground_state": {"method": "r²SCAN", "program": "dft", "energy_above_hull_meV_per_atom": 0, "magnetic_order": "none"}, "notes_on_the_results": {"notes": ["Holes, whose edge lies at Γ: 0.70 mₑ in the ab plane and 140 along c, with a harmonic mean of 1.05. Their density-of-states mass, with all bands and valleys, is 3.96 mₑ. Two bands meet at the edge."]}, "run_times": {"this_property": ["r²SCAN single point with band energies, 3 runs (8 atoms, 64 k-points): from 5 s (bands at 1 k-point) to 12 s (bands at 111 k-points) on 4 vCPUs, summing to 24 s.", "r²SCAN single point with band energies, 4 runs (8 atoms, 64 k-points): from 7 s (bands at 246 k-points) to 12 s (bands at 249 k-points) on 16 vCPUs, summing to 35 s.", "BoltzTraP2, band interpolation and Boltzmann transport (8 atoms, 3 bands, 632 irreducible k-points): 18 s on 4 vCPUs (AMD EPYC).", "Together these used 12 vCPU-minutes."]}}